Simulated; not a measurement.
{"formula": "ZrS2", "space_group": "R-3m", "property": "point defect", "of": {"defect": "interstitial S"}, "method": {"name": "HSE06 supercell at one k-point, with the atoms held where r²SCAN+rVV10 left them after a search in PBEsol, and corrected for its size", "program": "VASP 6.6.1, with our DFT code for the band gap and the permittivities, and pydefect 0.10.1 for the correction"}, "notes": ["Charges from 0 to −2 were calculated, in a supercell of 48 atoms whose images lie 9.7 Å apart. There, at one mean-value k-point, away from Γ, VASP relaxed eleven defect structures with PBEsol, and then, with r²SCAN+rVV10, the best at each charge that the defect held. A relaxation stops, often at its first step in the second functional, once it is predicted to gain under 4 meV more in the first or 8 meV in the second, and that gain is counted. One that runs out of steps may have up to 50 meV left. The size correction (after Kumagai and Oba) uses a static permittivity of 6 to 43 by axis.", "Only its likeliest places were calculated, so a lower one may have been missed. Only the nearest neighbours are listed, so longer bonds may be left out.", "The remaining notes are on the crystal's structure and ground state.", "The gap in r²SCAN+rVV10 is typically 20 to 30% too narrow, by our tests."], "structure": {"cell": {"a": 3.676, "c": 35.553}, "sites": [["Zr", "6c", 0, 0, 0.0824], ["S", "6c", 0, 0, 0.2104], ["S", "6c", 0, 0, 0.3752]], "relaxed_in": "r²SCAN+rVV10", "starting_structure": "a calculated one from the Alexandria database"}, "values": {"host_band_gap_eV": 1.63, "stable_charges": [0], "further_charges_may_be_stable": true, "transition_levels": []}, "ground_state": {"method": "r²SCAN+rVV10", "program": "our DFT code", "energy_above_hull_meV_per_atom": 0, "magnetic_order": "none"}, "notes_on_the_results": {"notes": ["VASP then ran HSE06 on three of the defect's structures and on the perfect cell, with the atoms held. Those are the states that were stable in r²SCAN or might become so, and the hybrid hasn't tested any other charge. The valence-band top is the perfect cell's highest level, moved by r²SCAN's step from its k-point to the true top, and the gap of 1.6 eV is HSE06's by our DFT code.", "The defect is neutral at every Fermi level, with no level found in the gap. No positive state was found to be stable in the gap. No negative state was found to be stable in the gap (though the crossing (0/−2) lies only 0.01 eV inside the conduction band).", "Counting from the valence-band top, the study from r²SCAN+rVV10's energies, in the same gap, has (0/−2) at 1.59 eV.", "At a charge of 0, it has 1 S at 2.06 Å, and one S atom has moved 0.9 Å away from it.", "At a charge of 0 and −2 at least one starting structure didn't settle, or rearranged the whole cell, and is left out. No run was made at a positive charge, since the search stops where PBEsol shows no level of the defect's own for more holes, so such a state isn't ruled out. Not every starting structure settled in the search for a distortion that traps a hole at a charge of −2, so a lower state at a charge of −1 may have been missed."], "on_the_method": {"known_error": "This sort of defect wasn't checked systematically, but donors' levels deeper than 0.1 eV were 0.3 eV from measured ones on average, and anion vacancies' 0.5 eV."}}, "run_times": {"this_property": ["Our DFT code, r²SCAN single point, 2 runs (6 atoms): 6 s (100 k-points) and 7 s (338 k-points) on 4 vCPUs (AMD EPYC).", "Our DFT code, r²SCAN single point with band energies, 3 runs (6 atoms, 100 k-points): from 5 s (bands at 8 k-points) to 9 s (bands at 61 k-points) on 4 vCPUs (AMD EPYC), summing to 20 s.", "Our DFT code, HSE06 single point with band energies, 2 runs (6 atoms, 121 k-points): 61 s (bands at 1 k-point) and 64 s (bands at 2 k-points) on 16 vCPUs (Intel Xeon).", "Our DFT code, r²SCAN single point with band energies (6 atoms, 128 k-points, bands at 4 k-points): 9 s on 4 vCPUs (Intel Xeon).", "Our DFT code, r²SCAN DFPT Γ-point phonons, permittivity and Born charges with their ground state (6 atoms, 121 k-points, 392-point k-mesh for the density and further k-points of its own for the field's response): 33 s on 16 vCPUs (Intel Xeon).", "pydefect, finite-size charge corrections, 9 runs: 2 to 3 s each on 4 vCPUs (Intel Xeon), summing to 22 s.", "Its runs, timed or not, include those on the perfect crystal, and the semilocal search for the defect's structures."]}}